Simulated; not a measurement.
{"formula": "BaPt2Au4", "space_group": "I4/mmm", "property": "optical response and colour of a metal", "method": {"name": "r²SCAN", "program": "dft", "known_error": "In our tests on 21 metals, its reflectance near 633 nm missed the measured one by 4 percentage points in the median, but by 19 to 28 in copper, TiN and AuAl₂, and in an earlier test by 38 in VN."}, "notes": ["The spectrum is that of independent particles, without local fields or spin–orbit coupling. The free electrons' damping isn't calculated, but taken as 0.1 eV. The transitions between bands are smeared by 0.1 eV, and their lifetimes, which would smooth peaks and dips, are left out.", "A reflectance is a flat surface's at normal incidence, and the colour is that of its mirror reflection in daylight. They and ε are means over polarisations. The film is free-standing and has that mean ε, and the sunlight is AM1.5G. The sphere is far smaller than the wavelength, and a value for a range is a mean over photon energy.", "r²SCAN puts the filled d bands of Au too high, so any transitions from them begin too low, in a true metal by some tenths of an eV.", "The lowest plasmon is taken as the first energy at which ε₁ rises through zero with an ε₂ under 2, or under 5 if that zero is sharp. The strongest peak of energy loss can lie far higher. Over 8 eV ε₁ often grazes zero, so the plasmon can be many eV wide, and another zero could have counted. Its energy hasn't been tested against measurement."], "values": {"unscreened_plasma_energy_of_free_electrons_eV": 3.76, "least_unscreened_plasma_energy_over_polarisations_eV": 2.64, "polarisation_of_plasmon_and_onset": "across c", "lowest_plasmon_eV": 23.13, "interband_onset_eV": null, "reflectance_percent": {"450 nm": 49, "550 nm": 49, "633 nm": 53, "650 nm": 54}, "permittivity_at_633_nm": {"ε1": 0.51, "ε2": 17}, "interband_ε2": {"0.5 eV": 24, "0.75 eV": 34, "1 eV": 36, "1.25 eV": 31, "1.5 eV": 25, "2 eV": 17, "3 eV": 11, "5 eV": 6.1}, "colour_CIELAB": {"L*": 76, "a*": 3, "b*": 1, "C*": 3}, "sunlight_absorbed_by_an_opaque_piece_percent": 44, "daylight_through_a_10_nm_film_percent": 28, "width_of_hyperbolic_range_eV": 0.0, "absorption_of_a_small_sphere_in_water_um2_per_um3": {"400 to 700 nm": 18, "700 to 1350 nm": 5.1}, "mean_interband_ε2_from_800_to_2500_nm": 31}, "structure": {"cell": {"a": 7.08, "c": 5.536}, "sites": [["Ba", "2a", 0, 0, 0], ["Pt", "4d", 0, 0.5, 0.25], ["Au", "8h", 0.3035, 0.3035, 0]], "relaxed_in": "r²SCAN", "starting_structure": "a calculated one from the Alexandria database"}, "ground_state": {"method": "r²SCAN", "program": "dft", "energy_above_hull_meV_per_atom": 102, "magnetic_order": "none"}, "notes_on_the_results": {"notes": ["The free electrons' plasma energy is 3.76 eV (4.2 across c and 2.6 along c). The plasmon is given for light polarised across c, where the crystal conducts best. That polarisation's ε₁ first rises through zero at 2.25 eV, but with an ε₂ of 12 that is too damped to count as a plasmon. The lowest zero that is sharp, or has little loss, is the plasmon at 23.13 eV.", "Up to 8 eV, the mean ε₂ of the transitions between bands has a local peak of 37 at 0.9 eV. For light polarised across c, the ε₂ of the transitions between bands is already over 1 at 0.3 eV, the lowest energy that is looked at, so no onset is given. A clear window, in which it stays under 1 just above the plasmon, is looked for only where the plasmon lies under 5 eV.", "At 633 nm, by axis, ε is −4.0 + 13i across c and 9.5 + 24i along c.", "The absorption of a small sphere of it in water has no strong, clear peak between 0.5 and 5 eV, but rises to 72 μm² per μm³ by 5 eV. The sphere's plasmon needs ε₁ near −3.5 and a small ε₂.", "From 0.41 eV to 2.21 eV, ε₁ is negative for one polarisation and positive for another, and that is the widest of several such stretches. But to count as hyperbolic it has to be larger in size than ε₂ in both, and no such range is 0.05 eV wide. Within that stretch it comes nearest at 0.50 eV, where ε is −37 + 43i across c and 17 + 20i along c."]}, "run_times": {"this_property": ["r²SCAN single point with independent-particle optics (7 atoms, 8×8×8 k-mesh, 118 bands, k·p interpolation between the k-points): 38 s on 4 vCPUs (AMD EPYC)."]}}